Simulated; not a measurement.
{"material": "amorphous Si₇₆Al₂₄ oxynitride with 18% N", "nominal_atomic_percent": {"Al": 8.81, "N": 11.39, "O": 51.91, "Si": 27.89}, "how_its_cells_were_made": "The learned potential PET-MAD-S 1.6 cooled 6 melts of about 99 atoms (starting temperature 4100 to 4400 K) at 90 to 97 K/ps, with its pressure corrected to DFT's, to 45% of their starting temperature, and then to 300 K in a few ps. VASP, in r²SCAN+rVV10 without spin, then relaxed each glass's atoms and volume at 0 K. Springs kept the hot anions from pairing. So fast a quench leaves more disorder than a real glass has, and the composition may really crystallise or unmix.", "cell": "Number 4 of 6. One cell's values scatter about the glass's.", "atoms_in_the_cell": {"Al": 9, "N": 11, "O": 51, "Si": 27}, "structure": {"method": "A learned potential's quench, last relaxed in r²SCAN+rVV10 by our DFT code.", "cubic_cell_side_angstrom": 10.878, "positions_angstrom": {"Al": [[1.21, 9.2, 7.66], [9.83, 8.11, 5.52], [9.04, 9.52, 0.32], [3.93, 10.79, 7.78], [6.91, 6.45, 4.02], [5.28, 4.1, 4.32], [3.89, 3.38, 7.42], [3.43, 5.73, 9.05], [6.52, 7.58, 0.82]], "N": [[6.83, 7.98, 2.81], [5.26, 8.42, 6.2], [2.17, 10.81, 7.76], [10.28, 9.56, 6.79], [3.9, 6.02, 7.24], [4.79, 3.22, 5.83], [9.63, 8.94, 3.87], [6.42, 7.09, 7.91], [8.86, 10.67, 1.92], [7.53, 9.78, 7.54], [4.9, 8.42, 1.12]], "O": [[4.99, 1.76, 10.42], [3.82, 3.69, 0.93], [4.46, 1.62, 7.69], [1.0, 5.26, 3.42], [4.66, 0.09, 5.83], [9.38, 10.08, 9.51], [10.49, 4.38, 7.73], [7.67, 8.53, 0.05], [6.28, 5.91, 0.46], [8.04, 7.44, 5.0], [2.06, 2.94, 7.52], [5.01, 9.68, 8.51], [8.28, 5.41, 6.97], [2.25, 8.55, 0.68], [0.95, 8.57, 9.23], [4.08, 3.96, 9.13], [4.55, 9.42, 3.69], [2.63, 1.94, 2.51], [0.38, 2.71, 3.47], [7.0, 1.27, 8.77], [7.99, 4.09, 0.97], [2.5, 2.1, 10.16], [0.48, 2.05, 0.92], [9.6, 0.51, 4.59], [5.16, 2.74, 3.12], [10.05, 4.14, 5.24], [6.19, 10.76, 2.15], [6.64, 3.61, 9.81], [2.89, 6.64, 4.68], [3.01, 6.55, 2.04], [6.95, 9.87, 4.65], [9.42, 4.48, 2.87], [0.51, 1.3, 6.28], [3.74, 6.7, 10.36], [8.2, 5.64, 9.6], [7.79, 2.2, 2.82], [1.78, 5.17, 9.0], [10.42, 6.59, 6.0], [3.53, 4.45, 3.45], [1.94, 7.94, 6.71], [0.36, 1.64, 8.99], [6.91, 4.72, 3.44], [0.59, 0.16, 2.84], [7.43, 1.42, 0.4], [6.8, 1.34, 6.22], [1.65, 5.14, 6.36], [10.55, 8.77, 0.72], [5.66, 5.88, 5.18], [1.27, 10.72, 10.73], [9.08, 1.04, 7.17], [9.04, 7.66, 8.19]], "Si": [[7.97, 6.44, 8.22], [7.54, 0.83, 1.9], [10.09, 0.36, 6.11], [2.52, 6.53, 6.26], [1.31, 1.37, 7.68], [9.1, 9.29, 8.16], [5.24, 1.65, 6.19], [9.81, 5.17, 6.46], [6.56, 2.02, 10.09], [3.77, 3.09, 2.44], [1.01, 1.67, 2.42], [1.2, 4.42, 7.75], [8.0, 3.79, 2.53], [7.94, 8.75, 3.91], [5.31, 6.73, 6.59], [3.85, 2.89, 10.4], [6.12, 8.82, 7.71], [0.98, 9.1, 10.75], [9.95, 10.5, 3.22], [1.08, 1.37, 10.44], [7.26, 4.86, 10.65], [2.53, 5.8, 3.35], [5.53, 9.28, 2.38], [7.57, 0.62, 7.45], [3.48, 7.56, 0.81], [10.71, 4.18, 3.77], [5.36, 9.64, 5.06]]}}, "density": {"method": "The volume that VASP's r²SCAN+rVV10 gave after the learned potential's quench.", "known_error": "It was 4% from the measured density (root mean square) in 45 oxide glasses and dense films.", "g_per_cm3": 2.54}, "thermal_conductivity": {"method": "Calculated by the harmonic theory of Allen and Feldman, in r²SCAN+rVV10 without spin, by our plane-wave PAW DFT code. That relaxed the cell's atoms again at its volume, to 0.003 eV/Å, and found its force constants by perturbation theory, at 500 eV and Γ. They were interpolated to 4×4×4 wavevectors, with the long-ranged forces of the Born charges. A mode's diffusivity sums its couplings to the others by the heat flux, and we gave that sum's delta function a Gaussian's standard deviation of 1.6 meV, which is four spacings of the lower half of the modes. The modes have Bose–Einstein statistics, and the structure is frozen at every temperature. Anharmonicity, the long free paths of sound waves, any electrons' heat and a film's interfaces are left out.", "known_error": "It usually reads low, and it failed its check on films. For about 55 bulk oxide glasses at room temperature, it gave a median 0.8 of the measured value, and 0.65 to 1.1 for eight in ten. About a quarter of those were measured as diffusivities, which we multiplied by our own heat capacities. For 19 oxide and nitride films the median was 0.8 too, but that range was 0.5 to 1.6, and it predicted the changes between one laboratory's films no better than assuming none. In–Zn and In–Ga–Zn oxides read 0.45 to 0.75, and no oxide of Hf or Zr could be checked. Other temperatures are nearly unchecked, and the cold values can be much lower still, as Si₃N₄'s was at 100 K.", "at_300_k_w_per_m_k": 0.99, "along_x_y_and_z_at_300_k_w_per_m_k": [0.992, 0.981, 0.996], "by_temperature_w_per_m_k": {"100 K": 0.444, "150 K": 0.649, "200 K": 0.798, "250 K": 0.907, "300 K": 0.99, "400 K": 1.1, "500 K": 1.17, "600 K": 1.22}}, "dielectric_response": {"method": "Perturbation theory in r²SCAN+rVV10 by our DFT code, on a shifted 2×2×2 mesh, with the ions' part from the harmonic modes at Γ. One soft mode can dominate that part in a cell.", "known_error": "These weren't themselves checked against measurements. In 356 oxide cells both constants were a median 2% above those of a method in VASP, whose static constant erred by about 25% against measured oxides. That one was 1.6 to 1.8 times too high for five of nine films with much La or Zr, and only 0.4 to 0.6 of the four highest measured constants, those of Nb₂O₅, SrTa₂O₆, LaLuO₃ and a bismuth borate.", "electronic_dielectric_constant": 2.58, "static_dielectric_constant": 5.37, "mean_born_charges_e": {"Al": 2.63, "N": -2.02, "O": -1.71, "Si": 3.18}}, "run_times": ["r²SCAN+rVV10 relaxation, perturbation theory with a field and Allen–Feldman sums in our DFT code (98 atoms): 393 s on 16 vCPUs (AMD EPYC)."]}